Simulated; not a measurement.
{"formula": "SrPtSn2", "space_group": "P2_1/m", "property": "optical response and colour of a metal", "method": {"name": "r²SCAN", "program": "dft", "known_error": "In our tests on 21 metals, its reflectance near 633 nm missed the measured one by 4 percentage points in the median, but by 19 to 28 in copper, TiN and AuAl₂, and in an earlier test by 38 in VN."}, "notes": ["The spectrum is that of independent particles, without local fields or spin–orbit coupling. The free electrons' damping isn't calculated, but taken as 0.1 eV. The transitions between bands are smeared by 0.1 eV, and their lifetimes, which would smooth peaks and dips, are left out.", "A reflectance is a flat surface's at normal incidence, and the colour is that of its mirror reflection in daylight. They and ε are means over polarisations. The film is free-standing and has that mean ε, and the sunlight is AM1.5G. The sphere is far smaller than the wavelength, and a value for a range is a mean over photon energy. The dip is the lowest clear local minimum from 390 to 750 nm, and its place is only rough.", "The lowest plasmon is taken as the first energy at which ε₁ rises through zero with an ε₂ under 2, or under 5 if that zero is sharp. The strongest peak of energy loss can lie far higher. Over 8 eV ε₁ often grazes zero, so the plasmon can be many eV wide, and another zero could have counted. Its energy hasn't been tested against measurement."], "values": {"unscreened_plasma_energy_of_free_electrons_eV": 4.4, "least_unscreened_plasma_energy_over_polarisations_eV": 3.45, "polarisation_of_plasmon_and_onset": "in the direction in which the crystal conducts best", "lowest_plasmon_eV": 12.11, "interband_onset_eV": null, "reflectance_percent": {"450 nm": 47, "550 nm": 46, "633 nm": 42, "650 nm": 43}, "permittivity_at_633_nm": {"ε1": 1.8, "ε2": 12}, "dip_in_reflectance": {"wavelength_nm": 620, "reflectance_percent": 42}, "interband_ε2": {"0.5 eV": 41, "0.75 eV": 27, "1 eV": 25, "1.25 eV": 16, "1.5 eV": 12, "2 eV": 12, "3 eV": 10, "5 eV": 6.0}, "colour_CIELAB": {"L*": 73, "a*": -2, "b*": -2, "C*": 3}, "sunlight_absorbed_by_an_opaque_piece_percent": 46, "daylight_through_a_10_nm_film_percent": 32, "width_of_hyperbolic_range_eV": 0.0, "absorption_of_a_small_sphere_in_water_um2_per_um3": {"400 to 700 nm": 19, "700 to 1350 nm": 9.5}, "mean_interband_ε2_from_800_to_2500_nm": 23}, "structure": {"cell": {"a": 4.688, "b": 4.62, "c": 9.971, "beta": 103.41}, "sites": [["Sr", "2e", 0.1127, 0.25, 0.221], ["Pt", "2e", 0.3207, 0.25, 0.6422], ["Sn", "2e", 0.4518, 0.25, 0.9135], ["Sn", "2e", 0.7505, 0.25, 0.4999]], "relaxed_in": "r²SCAN", "starting_structure": "a calculated one from the Open Quantum Materials Database"}, "ground_state": {"method": "r²SCAN", "program": "dft", "energy_above_hull_meV_per_atom": 0, "magnetic_order": "none"}, "notes_on_the_results": {"notes": ["The free electrons' plasma energy is 4.40 eV (5.1 along b, 4.6 along a and 3.5 perpendicular to the ab plane). The plasmon is given for light polarised in the direction in which the crystal conducts best. That polarisation's ε₁ first rises through zero at 1.86 eV, but with an ε₂ of 11 that is too damped to count as a plasmon. The lowest zero that is sharp, or has little loss, is the plasmon at 12.11 eV.", "Up to 8 eV, the mean ε₂ of the transitions between bands has a local peak of 14 at 2.5 eV. For light polarised in the direction in which the crystal conducts best, the ε₂ of the transitions between bands is already over 1 at 0.3 eV, the lowest energy that is looked at, so no onset is given. A clear window, in which it stays under 1 just above the plasmon, is looked for only where the plasmon lies under 5 eV.", "At 633 nm, by axis, ε is 0.26 + 16i perpendicular to the ab plane, 2.5 + 11i along b and 2.7 + 9.2i along a. Depending on the polarisation, the reflectance runs from 36 to 50%, a contrast of 13 points by the unrounded values.", "The absorption of a small sphere of it in water has no strong, clear peak between 0.5 and 5 eV, but rises to 70 μm² per μm³ by 5 eV. The sphere's plasmon needs ε₁ near −3.5 and a small ε₂.", "From 2.37 eV to 5.89 eV, ε₁ is negative for one polarisation and positive for another, and that is the widest of several such stretches. But to count as hyperbolic it has to be larger in size than ε₂ in both, and no such range is 0.05 eV wide. Within that stretch it comes nearest at 3.08 eV, where ε is −4.0 + 11i along b and 2.9 + 8.0i along a.", "The remaining notes are on the crystal's structure and ground state.", "The crystal's structure is within 0.1 Å of space group Cmcm."]}, "run_times": {"this_property": ["r²SCAN single point with independent-particle optics (8 atoms, 270 k-points, 135-point k-mesh for the optics, 136 bands, k·p interpolation between the k-points): 2.1 min on 4 vCPUs (AMD EPYC)."]}}